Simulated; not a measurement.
{"formula": "Cs5Rb3Br8", "space_group": "R-3m", "property": "band gap", "method": {"name": "HSE06, without phonons or spin–orbit coupling, but for the values that name the coupling", "program": "dft"}, "notes": ["The change that spin–orbit coupling makes to the gap is from HSE06 made self-consistent with it."], "structure": {"cell": {"a": 10.004, "c": 24.611}, "sites": [["Cs", "3a", 0, 0, 0], ["Cs", "3b", 0, 0, 0.5], ["Cs", "9d", 0.5, 0, 0.5], ["Rb", "9e", 0.5, 0, 0], ["Br", "6c", 0, 0, 0.2551], ["Br", "18h", 0.1631, 0.8369, 0.5869]], "relaxed_in": "r²SCAN+rVV10", "starting_structure": "a calculated one from the Alexandria database"}, "values": {"band_gap_eV": 5.5, "gap_type": "direct", "valence_top_at": "Γ", "conduction_bottom_at": "Γ", "least_direct_gap_eV": 5.5, "band_gap_with_spin_orbit_eV": 5.33, "least_direct_gap_with_spin_orbit_eV": 5.33}, "ground_state": {"method": "r²SCAN+rVV10", "program": "dft", "energy_above_hull_meV_per_atom": 32, "band_gap_eV": 4.81, "magnetic_order": "none"}, "notes_on_the_results": {"on_the_method": {"known_error": "In our tests on ten ionic halides to which it gave 4 to 6 eV, HSE06 was 1.1 to 2.6 eV narrower than the measured band gap."}}, "run_times": {"this_property": ["HSE06 single point (16 atoms, 2×2×2 k-mesh): 9 s on 16 vCPUs (AMD EPYC).", "r²SCAN+SOC single point with band energies (16 atoms, 2×2×2 k-mesh, with a search for the band edges over many further k-points): 11 s on 16 vCPUs (AMD EPYC).", "HSE06 single point with band energies (16 atoms, 9 k-points, bands at 3 k-points): 18 s on 16 vCPUs (AMD EPYC).", "HSE06+SOC single point (16 atoms, 9 k-points): 52 s on 16 vCPUs (AMD EPYC).", "r²SCAN single point, 2 runs (16 atoms): 9 s (16 k-points) and 18 s (4×4×4 k-mesh) on 4 vCPUs (AMD EPYC).", "r²SCAN single point with band energies, 2 runs (16 atoms, 16 k-points): 8 s (bands at 3 k-points) and 18 s (bands at 13 k-points) on 4 vCPUs.", "Together these used 28 vCPU-minutes."]}}